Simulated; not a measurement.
{"formula": "LiEuO2", "space_group": "Pnma", "property": "Bader charges", "method": {"name": "r²SCAN, with Bader's analysis of the density", "program": "our DFT code", "known_error": "In our tests on over 100 crystals, our DFT code's and VASP's mean charges of an element differed by 0.01 e in the median, and by about 0.3 e at most, in perchlorates, where our DFT code's match a calculation with all the electrons."}, "notes": ["Sites are numbered by element in the order of the structure's list, and are given only where an element's atoms differ by 0.05 e or more.", "A Bader charge is not an oxidation state: in a salt it's usually smaller, and in an alloy it also counts how the atoms share the space.", "Our own script averages the atoms' charges, and gives any maximum of the density on a bond between two like atoms of a non-metal or metalloid to those atoms.", "The remaining notes are on the crystal's structure and ground state.", "A real form can lie above another if it is made at high pressure or temperature. DFT can also misrank two forms, as r²SCAN puts rutile above anatase, and hcp Co above bcc.", "r²SCAN puts Eu's filled 4f levels too high, which narrows the gap of a compound of divalent Eu or closes it, and its volume can be 5% too small. It also binds trivalent Eu too weakly, by about 0.6 eV for each Eu atom beyond its usual error, in our test against measurement.", "Beside the open 4f shell of trivalent Ce, Eu or Yb, the gap in r²SCAN usually opens at the 4f levels, and was 4 to 8 times too narrow in our tests on five oxides.", "r²SCAN can choose the wrong magnetic order, or give one to a crystal that really has none."], "caution": "The crystal's structure or ground state is in some doubt; see the notes after the results.", "values": {"mean_charges_e": {"Li": 0.88, "Eu": 2.02, "O": -1.45}, "charges_of_unlike_sites_e": {"O1": -1.5, "O2": -1.41}, "mean_basin_volumes_Å3": {"Li": 3.2, "Eu": 15.5, "O": 16.9}}, "structure": {"cell": {"a": 11.36, "b": 3.462, "c": 5.342}, "sites": [["Li", "4c", 0.0643, 0.25, 0.097], ["Eu", "4c", 0.3598, 0.25, 0.0466], ["O", "4c", 0.0289, 0.25, 0.7479], ["O", "4c", 0.1996, 0.25, 0.3045]], "relaxed_in": "r²SCAN", "starting_structure": "a calculated one from the Materials Project"}, "ground_state": {"method": "r²SCAN", "program": "our DFT code", "energy_above_hull_meV_per_atom": 15, "magnetic_order": "ferromagnetic"}, "notes_on_the_results": {"notes": ["The remaining notes are on the crystal's structure and ground state.", "Another structure of this formula, one built by analogy in space group P2_1/c, lies 8 meV per atom below the crystal.", "Its Eu has a moment of about 6 μB, which marks it as trivalent, or nearly so. The real trivalent ion has no moment in its ground state, since its orbital moment, which is left out here, cancels its spin. r²SCAN also puts its one empty majority-spin 4f level at or just above the Fermi level, which closes any real gap or makes it far too narrow."]}, "run_times": {"this_property": ["Our DFT code, r²SCAN single point with Bader charges (16 atoms, 192 k-points, spin-polarised): 50 s on 16 vCPUs (AMD EPYC)."]}}